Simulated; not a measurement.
{"material": "Pbcn V₂C(111) on Pm-3m ThTe(100)", "family": "joints between two conductors", "design": {"substrate": "ThTe", "film": "V2C", "fit": 1}, "method": "One abrupt interface between two stoichiometric slabs in vacuum, at 0 K, with the film strained to the substrate. Indices are on the axes of each space group's standard setting. Each crystal was relaxed beforehand in r²SCAN+rVV10 in VASP. The learned potential PET-MAD ranked its faces and endings, and with D3 chose the arrangement, and but for magnetic metals and some other magnets set the film's thinning and inner displacements and each slab's far face, which DFT holds as they are. r²SCAN+rVV10 in our DFT code (PAW, 480 eV, dipole correction) relaxed up to 6 Å on each side of the interface, and the same atoms of each slab alone, for up to three pairs of endings. The values are those of the pair with the highest work of separation less the cost of its two cuts, which is the potential's less what the bare slabs gain in DFT.", "check_against_measurements": {"summary": "The works were compared with published values for 30 pairs. The 6 pairs of solid elements, whose values rest on estimated surface energies, were 0.27 J/m² off (root mean square), but the 24 of a metal on a carbide, nitride or boride, mostly measured as liquid drops and then raised by 28% (the median by which the solid metals' calculated surface energies exceed their liquids' measured surface tensions), were 1.3 J/m² too high on average, and their differences hardly beat predicting none (1.15 against 1.26 J/m²). The work functions of 41 faces, nearly all of elements, were 0.31 eV off, and 0.11 eV too low on average. Works between other compounds, and the distance, are unchecked. About a fifth of the library was added after this comparison: most of its magnets, ordered alloys and semimetals, every crystal of over 24 atoms, and those with Pr, Nd or a noble gas.", "properties": {"work of separation": {"bar": "missed, with an error in a change of 1.18 J/m², against a bar of 0.45 and 1.44 for predicting no change", "least_change_taken_as_resolved": "1.45 J/m²"}, "contact potential": {"bar": "missed, with an error in a change of 0.41 eV, against a bar of 0.30 and 0.82 for predicting no change", "least_change_taken_as_resolved": "0.45 eV"}}}, "warnings": ["Nothing tests how far the two crystals would react in time, or whether this interface could be grown. Other faces, endings or oxygen contents can give very different values."], "caution": "Some of these results are doubtful; see the notes after them.", "substrate": {"formula": "ThTe", "space_group": "Pm-3m", "lattice_lengths_A": [3.852, 3.852, 3.852], "face": "(100)", "cells_in_the_ending": 1, "outer_planes_before_relaxing": "Th, Te at 1.9 Å", "on_the_relaxed_bare_face": "each element's outermost atom lies at a depth of 0.0 Å for Th and 1.8 Å for Te", "bare_work_function_eV": 3.99}, "film": {"formula": "V2C", "space_group": "Pbcn", "lattice_lengths_A": [4.504, 5.737, 4.997], "face": "(111)", "cells_in_the_ending": 1, "outer_planes_before_relaxing": "V₂, VC₂ at 0.5 Å, VC₂ at 1.1 Å, V₂ at 1.5 Å", "on_the_relaxed_bare_face": "each element's outermost atom lies at a depth of 0.0 Å for C and 0.1 Å for V", "note": "The lattice lengths are the unstrained crystal's, and the bare levels the strained film's.", "bare_work_function_eV": 4.03}, "fit": "2 cells of V₂C(111) on 6 of ThTe(100), with [01-1] along [010], in 89.0 Å² and 132 atoms; the film is strained by +4.7% and −4.8% in the plane and +0.4% along its normal", "values": {"work_of_separation_J_per_m2": 4.0, "shortest_distance_across_A": 2.43, "contact_potential_eV": 0.04}, "standard_errors": {"work_of_separation_J_per_m2": 0.1, "contact_potential_eV": 0.22, "shortest_distance_across_A": 0.01}, "definitions": {"work_of_separation_J_per_m2": "The energy to part the interface into two relaxed slabs, with the film still strained.", "shortest_distance_across_A": "The shortest distance between an atom of the substrate and one of the film.", "contact_potential_eV": "The film's work function less the substrate's, on the bare faces that join.", "standard_errors": "Rough allowances for tied endings, a field in a slab, charge in r²SCAN's bands or a semimetal's gap on the k-mesh. They aren't statistical, and leave out the method's own error."}, "search": ["the learned potential PET-MAD, with D3's dispersion, relaxed 48 placings of 6 pairs of endings, and has a work of separation of 4.01 J/m² for this one", "ThTe ends, before relaxing and in one cell of its face, in Th, Te at 1.9 Å", "V₂C ends, before relaxing and in one cell of its face, in V₂, VC₂ at 0.5 Å, VC₂ at 1.1 Å, V₂ at 1.5 Å"], "other_endings": ["in the same DFT with V₂C ending in V, V₂ at 0.6 Å, VC₂ at 1.0 Å, VC₂ at 1.6 Å (the cut goes through a plane of V₂, and leaves it partly filled, with V), which ranks 0.08 J/m² behind: contact potential −0.40 eV and work of separation 3.81 J/m², with a bare work function of 3.59 eV for V₂C and V–Th nearest across (its joined cell's furthest atom, of Th, moved 1.40 Å; less sure, for a rearranged joined cell)", "in the same DFT with V₂C ending in V₂, V₂ at 0.9 Å, VC₂ at 1.3 Å, VC₂ at 1.9 Å, which ranks 0.15 J/m² behind: contact potential −0.25 eV and work of separation 3.85 J/m², with a bare work function of 3.74 eV for V₂C and C–Th nearest across (its joined cell's furthest atom, of Th, moved 1.17 Å)", "another pair of endings ties with the first, in this ranking or in the potential's alone, so its values could have come first"], "bonding": "shortest distance across 2.43 Å (C–Th, the film's atom first); contacts within 1.17 times their covalent radii and 0.7 Å of both atoms' shortest: C–Th 12.4 per nm² at 2.43–3.10 Å, V–Th 10.1 per nm² at 2.81–3.34 Å", "structure": {"cell_A": [[7.704, 0.0, 0.0], [0.0, 11.556, 0.0], [0.0, 0.0, 35.84]], "symbols": "Te Th Te Th Te Th Te Th Te Th Te Th Te Th Te Th Te Th Te Th Te Th Te Th Te Th Te Th Te Th Te Th Te Th Te Th V V V V C C V V C C V V V V V V C C V V C C V V V V V V C C V V C C V V V V V V C C V V C C V V V V V V C C V V C C V V V V V V C C V V C C V V V V V V C C V V C C V V V V V V C C V V C C V V", "substrate_atoms": 36, "positions_from_the_learned_potential_A": [[1.92, 1.93, 6.92], [7.7, 11.55, 8.64], [1.93, 1.93, 10.69], [0.02, 0.0, 12.6], [1.98, 2.04, 14.96], [7.68, 11.21, 16.98], [1.92, 5.78, 6.92], [7.7, 3.85, 8.64], [1.93, 5.78, 10.69], [7.69, 3.83, 12.64], [1.92, 5.75, 14.34], [7.45, 3.75, 16.59], [1.92, 9.63, 6.92], [7.7, 7.7, 8.64], [1.93, 9.63, 10.69], [7.69, 7.7, 12.5], [1.95, 9.77, 14.52], [0.09, 7.56, 16.09], [5.78, 1.93, 6.92], [3.85, 11.55, 8.64], [5.78, 1.93, 10.69], [3.88, 0.02, 12.59], [5.86, 1.89, 14.44], [4.11, 0.08, 16.37], [5.78, 5.78, 6.92], [3.85, 3.85, 8.64], [5.78, 5.78, 10.69], [3.85, 3.83, 12.63], [5.7, 5.75, 14.47], [3.59, 4.6, 16.84], [5.78, 9.63, 6.92], [3.85, 7.7, 8.64], [5.78, 9.63, 10.69], [3.83, 7.73, 12.6], [5.82, 9.6, 14.47], [3.73, 8.05, 16.73], [5.95, 8.87, 28.92], [5.98, 11.17, 28.72], [7.37, 2.21, 28.18], [6.97, 4.85, 28.0], [0.04, 0.31, 28.05], [1.9, 9.05, 28.06], [0.78, 7.44, 27.6], [0.33, 10.03, 27.42], [4.85, 11.33, 27.16], [6.81, 8.39, 27.24], [1.75, 0.95, 27.02], [5.17, 9.45, 26.68], [6.59, 0.39, 26.23], [6.28, 3.1, 25.96], [7.65, 5.63, 25.48], [7.25, 8.33, 25.27], [4.12, 9.55, 24.97], [6.04, 6.68, 25.03], [0.94, 10.85, 24.85], [0.62, 1.91, 24.47], [1.29, 8.98, 24.31], [7.07, 0.31, 24.29], [5.88, 10.22, 24.06], [5.45, 1.34, 23.82], [6.81, 3.91, 23.36], [6.57, 6.51, 23.08], [0.24, 9.08, 22.59], [7.5, 0.21, 22.33], [0.57, 7.21, 22.12], [6.32, 10.11, 22.1], [5.09, 8.51, 21.93], [4.72, 11.13, 21.57], [1.59, 0.89, 21.49], [7.33, 3.76, 21.44], [6.15, 2.11, 21.16], [1.88, 10.56, 20.99], [7.14, 7.29, 20.49], [6.82, 10.08, 20.12], [0.58, 1.03, 19.79], [3.96, 9.42, 19.45], [0.82, 10.7, 19.24], [6.75, 1.97, 18.99], [5.42, 0.43, 19.18], [1.16, 8.79, 18.84], [5.59, 10.26, 18.28], [7.68, 7.15, 18.49], [2.68, 11.22, 18.73], [6.12, 8.4, 18.39], [2.1, 3.09, 28.92], [2.13, 5.39, 28.72], [3.52, 7.98, 28.18], [3.12, 10.62, 28.0], [3.9, 6.09, 28.05], [5.75, 3.28, 28.06], [4.63, 1.66, 27.6], [4.18, 4.26, 27.42], [1.0, 5.56, 27.16], [2.96, 2.62, 27.24], [5.6, 6.73, 27.02], [1.32, 3.67, 26.68], [2.74, 6.17, 26.23], [2.43, 8.88, 25.96], [3.8, 11.41, 25.48], [3.4, 2.56, 25.27], [0.27, 3.77, 24.97], [2.19, 0.91, 25.03], [4.8, 5.07, 24.85], [4.47, 7.69, 24.47], [5.14, 3.21, 24.31], [3.22, 6.09, 24.29], [2.03, 4.44, 24.06], [1.6, 7.12, 23.82], [2.97, 9.67, 23.36], [2.73, 0.74, 23.09], [4.1, 3.31, 22.61], [3.66, 5.97, 22.33], [4.42, 1.44, 22.12], [2.48, 4.32, 22.08], [1.21, 2.75, 21.99], [0.91, 5.35, 21.55], [5.42, 6.64, 21.43], [3.48, 9.49, 21.42], [2.3, 7.85, 21.13], [5.7, 4.77, 20.93], [3.28, 1.65, 20.51], [2.92, 4.16, 20.07], [4.37, 6.74, 19.72], [0.09, 3.62, 19.52], [4.6, 4.87, 19.18], [2.78, 7.72, 19.1], [1.53, 6.1, 18.94], [5.07, 2.99, 18.82], [1.67, 4.17, 18.35], [3.85, 1.37, 18.5], [6.34, 5.64, 18.46], [2.15, 2.25, 18.08]], "relaxed_positions_A": [[1.92, 1.93, 6.92], [7.7, 11.55, 8.64], [1.93, 1.93, 10.69], [0.02, -0.01, 12.65], [1.92, 1.94, 14.56], [7.64, 11.25, 17.17], [1.92, 5.78, 6.92], [7.7, 3.85, 8.64], [1.93, 5.78, 10.69], [7.71, 3.83, 12.61], [1.88, 5.72, 14.43], [7.57, 3.68, 16.77], [1.92, 9.63, 6.92], [7.7, 7.7, 8.64], [1.93, 9.63, 10.69], [7.69, 7.7, 12.53], [1.91, 9.7, 14.54], [0.0, 7.54, 16.24], [5.78, 1.93, 6.92], [3.85, 11.55, 8.64], [5.78, 1.93, 10.69], [3.86, 0.02, 12.61], [5.88, 1.94, 14.46], [4.05, 0.3, 16.46], [5.78, 5.78, 6.92], [3.85, 3.85, 8.64], [5.78, 5.78, 10.69], [3.85, 3.84, 12.66], [5.73, 5.72, 14.45], [3.71, 4.96, 17.08], [5.78, 9.63, 6.92], [3.85, 7.7, 8.64], [5.78, 9.63, 10.69], [3.84, 7.72, 12.65], [5.76, 9.66, 14.54], [3.68, 8.37, 16.98], [6.01, 8.95, 29.13], [6.04, 11.25, 28.94], [7.43, 2.29, 28.4], [7.03, 4.93, 28.22], [0.11, 0.39, 28.27], [1.96, 9.14, 28.27], [0.84, 7.53, 27.82], [0.39, 10.12, 27.64], [4.91, 11.42, 27.37], [6.87, 8.48, 27.45], [1.81, 1.04, 27.23], [5.23, 9.53, 26.89], [6.65, 0.48, 26.45], [6.34, 3.18, 26.18], [7.71, 5.72, 25.69], [7.31, 8.42, 25.48], [4.18, 9.63, 25.18], [6.11, 6.77, 25.24], [1.01, 10.93, 25.07], [0.68, 1.99, 24.68], [1.35, 9.07, 24.52], [7.14, 0.39, 24.5], [5.94, 10.3, 24.28], [5.51, 1.42, 24.03], [6.88, 3.96, 23.55], [6.61, 6.61, 23.29], [0.3, 9.19, 22.8], [7.55, 0.31, 22.54], [0.62, 7.32, 22.34], [6.36, 10.22, 22.3], [5.15, 8.61, 22.12], [4.74, 11.23, 21.81], [1.63, 0.97, 21.68], [7.38, 3.83, 21.62], [6.19, 2.17, 21.34], [1.9, 10.64, 21.17], [7.2, 7.4, 20.69], [6.81, 10.22, 20.31], [0.6, 1.14, 20.0], [3.98, 9.55, 19.69], [0.82, 10.81, 19.41], [6.8, 2.1, 19.14], [5.44, 0.56, 19.36], [1.18, 8.92, 18.99], [5.55, 10.37, 18.43], [7.7, 7.29, 18.66], [2.65, 11.41, 18.85], [6.15, 8.51, 18.61], [2.16, 3.17, 29.13], [2.19, 5.47, 28.94], [3.58, 8.07, 28.4], [3.18, 10.71, 28.22], [3.96, 6.17, 28.27], [5.81, 3.36, 28.27], [4.69, 1.75, 27.82], [4.25, 4.34, 27.64], [1.06, 5.64, 27.37], [3.02, 2.7, 27.45], [5.66, 6.81, 27.23], [1.38, 3.76, 26.89], [2.8, 6.25, 26.45], [2.49, 8.96, 26.18], [3.86, 11.49, 25.69], [3.46, 2.64, 25.48], [0.33, 3.86, 25.18], [2.25, 0.99, 25.24], [4.86, 5.15, 25.07], [4.53, 7.77, 24.68], [5.2, 3.29, 24.52], [3.28, 6.17, 24.5], [2.09, 4.52, 24.28], [1.66, 7.2, 24.03], [3.03, 9.75, 23.56], [2.77, 0.85, 23.3], [4.15, 3.42, 22.82], [3.72, 6.08, 22.54], [4.47, 1.56, 22.33], [2.53, 4.45, 22.29], [1.3, 2.85, 22.15], [0.91, 5.45, 21.79], [5.49, 6.73, 21.63], [3.53, 9.59, 21.62], [2.35, 7.92, 21.35], [5.74, 4.85, 21.13], [3.34, 1.73, 20.7], [2.98, 4.37, 20.3], [4.41, 6.87, 19.93], [0.13, 3.8, 19.7], [4.68, 5.0, 19.38], [2.82, 7.86, 19.32], [1.56, 6.26, 19.13], [5.1, 3.1, 18.95], [1.74, 4.35, 18.51], [3.89, 1.48, 18.64], [6.45, 5.72, 18.68], [2.2, 2.46, 18.56]], "largest_force_eV_per_A": 0.079}, "notes_on_the_results": {"warnings": ["The joined cell has rearranged, moving an atom of Th in ThTe by 1.3 Å, and another search could end elsewhere."]}, "run_times": ["structure search with the learned potential PET-MAD and D3 (132 atoms): 245 s on 16 vCPUs (AMD EPYC).", "r²SCAN+rVV10 relaxation of a slab in our DFT code, 6 runs (96 to 132 atoms): 136 to 917 s each on 16 vCPUs (Intel Xeon).", "r²SCAN+rVV10 single point of a slab in our DFT code, 6 runs (96 to 132 atoms): 88 to 943 s each on 16 vCPUs (Intel Xeon).", "r²SCAN+rVV10 relaxation of a slab in our DFT code (36 atoms): 226 s on 16 vCPUs (Intel Xeon).", "r²SCAN+rVV10 single point of a slab in our DFT code (36 atoms): 246 s on 16 vCPUs (Intel Xeon)."]}